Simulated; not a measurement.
{"formula": "La2MgIn", "space_group": "P4/mmm", "property": "optical response and colour of a metal", "method": {"name": "r²SCAN", "program": "dft", "known_error": "In our tests on 21 metals, its reflectance near 633 nm missed the measured one by 4 percentage points in the median, but by 19 to 28 in copper, TiN and AuAl₂, and in an earlier test by 38 in VN."}, "notes": ["The spectrum is that of independent particles, without local fields or spin–orbit coupling. The free electrons' damping isn't calculated, but taken as 0.1 eV. The transitions between bands are smeared by 0.1 eV, and their lifetimes, which would smooth peaks and dips, are left out.", "A reflectance is a flat surface's at normal incidence, and the colour is that of its mirror reflection in daylight. They and ε are means over polarisations. The film is free-standing and has that mean ε, and the sunlight is AM1.5G. The sphere is far smaller than the wavelength, and a value for a range is a mean over photon energy.", "These are the figures of the magnetic order that is given, and can change much with that order. The plasma energy and colour can be far off if the moments are false. r²SCAN misplaces the f levels of La, so the transitions from or to them are unreliable.", "The lowest plasmon is taken as the first energy at which ε₁ rises through zero with an ε₂ under 2, or under 5 if that zero is sharp. The strongest peak of energy loss can lie far higher. Over 8 eV ε₁ often grazes zero, so the plasmon can be many eV wide, and another zero could have counted. Its energy hasn't been tested against measurement."], "caution": "The crystal's structure or ground state is in some doubt; see the notes after the results.", "values": {"unscreened_plasma_energy_of_free_electrons_eV": 2.84, "least_unscreened_plasma_energy_over_polarisations_eV": 2.72, "polarisation_of_plasmon_and_onset": "along c", "lowest_plasmon_eV": 11.16, "interband_onset_eV": null, "reflectance_percent": {"450 nm": 59, "550 nm": 57, "633 nm": 58, "650 nm": 58}, "permittivity_at_633_nm": {"ε1": -3.0, "ε2": 22}, "interband_ε2": {"0.5 eV": 18, "0.75 eV": 20, "1 eV": 39, "1.25 eV": 35, "1.5 eV": 29, "2 eV": 21, "3 eV": 9.9, "5 eV": 5.1}, "plasmonic_quality_−ε1/ε2_at_633_nm": 0.14, "colour_CIELAB": {"L*": 81, "a*": 0, "b*": -1, "C*": 1}, "sunlight_absorbed_by_an_opaque_piece_percent": 42, "daylight_through_a_10_nm_film_percent": 22, "width_of_hyperbolic_range_eV": 0.0, "absorption_of_a_small_sphere_in_water_um2_per_um3": {"400 to 700 nm": 18, "700 to 1350 nm": 4.4}, "mean_interband_ε2_from_800_to_2500_nm": 29}, "structure": {"cell": {"a": 5.531, "c": 4.081}, "sites": [["La", "2e", 0, 0.5, 0.5], ["Mg", "1a", 0, 0, 0], ["In", "1c", 0.5, 0.5, 0]], "relaxed_in": "r²SCAN", "starting_structure": "a calculated one from the Open Quantum Materials Database"}, "ground_state": {"method": "r²SCAN", "program": "dft", "energy_above_hull_meV_per_atom": 26, "magnetic_order": "antiferromagnetic", "kind_of_order_is_decided_in_this_method": false}, "notes_on_the_results": {"notes": ["The free electrons' plasma energy is 2.84 eV (2.7 across c and 3.1 along c). The plasmon is given for light polarised along c, where the crystal conducts best. That polarisation's ε₁ first rises through zero at 0.56 eV, but with an ε₂ of 20 that is too damped to count as a plasmon. The lowest zero that is sharp, or has little loss, is the plasmon at 11.16 eV.", "Up to 8 eV, the mean ε₂ of the transitions between bands has a local peak of 38 at 1.1 eV. For light polarised along c, the ε₂ of the transitions between bands is already over 1 at 0.3 eV, the lowest energy that is looked at, so no onset is given. A clear window, in which it stays under 1 just above the plasmon, is looked for only where the plasmon lies under 5 eV.", "The absorption of a small sphere of it in water has no strong, clear peak between 0.5 and 5 eV, but rises to 83 μm² per μm³ by 5 eV. The sphere's plasmon needs ε₁ near −3.5 and a small ε₂.", "From 1.58 eV to 1.80 eV, ε₁ is negative for one polarisation and positive for another, and that is the widest of several such stretches. But to count as hyperbolic it has to be larger in size than ε₂ in both, and no such range is 0.05 eV wide. Within that stretch it comes nearest at 1.72 eV, where ε is −2.0 + 25i across c and 1.1 + 23i along c.", "The remaining notes are on the crystal's structure and ground state.", "Another structure of this formula, one built by analogy with a form of Pr₂MgIn, in space group Fm-3m, lies 15 meV per atom below the crystal.", "DFT often gives a metal weak moments that the real one lacks, so this one's may not be real."]}, "run_times": {"this_property": ["r²SCAN single point with independent-particle optics (8 atoms, 810 k-points, 405-point k-mesh for the optics, 162 bands, k·p interpolation between the k-points, spin-polarised): 73 s on 16 vCPUs (AMD EPYC)."]}}